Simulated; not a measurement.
{"material": "GaN with Zn on 25% of the cation sites and Sn on 25% of the cation sites, stress-free", "wanted": "its permittivity, stiffness and piezoelectric constants", "series": ["GaN with 12 Zn on cation sites and 12 X on cation sites, in a cell of 48 formula units, stress-free: the element X changes", "GaN with 12 X on cation sites and 12 Sn on cation sites, in a cell of 48 formula units, stress-free: the element X changes", "GaN with n Zn on cation sites and n Sn on cation sites, in a cell of 48 formula units, stress-free: the number n changes"], "method": "Plane-wave PAW DFT in our DFT code, at 0 K, in a neutral periodic cell of 48 formula units, Ga24Zn12Sn12N48, with a smooth cutoff centred at 570 eV (510 in HSE06). Structures were searched with the learned potential PET-MAD, and relaxed on the forces of r²SCAN+rVV10. The cations are in one fixed quasi-random arrangement. The cell's a and c are relaxed, and it keeps its hexagonal shape. Values in r²SCAN, PBEsol, LDA and HSE06 are each relaxed again in that functional, on its own lattice. Gaps are between the last filled and the first empty level on four k-points that include Γ, after a search for lower electronic states. Optical permittivities and Born charges are by perturbation theory, on k-points that our DFT code refines. The ions' harmonic response, the stiffness and the Berry phases are by finite differences on a shifted 2×2×2 k-mesh, and in HSE06 on those four points.", "definitions": "Permittivities are relative and at fixed strain, stiffnesses are at fixed field, and piezoelectric constants are the proper ones. All are those of one domain, with no part from moving walls, hopping defects or a change of phase. Axis 3 is c, from a cation to the anion that it bonds along c, and the tensors are averaged about it. d33f = e33/C33 and e31f = e31 − e33·C13/C33 are a clamped film's, kt² = e33²/(e33² + ε₀·ε33·C33), and the sound speed is the longitudinal one at open circuit. The effective polar frequency is that at which one vibration with all the Born charges' strength would give the ions' part of the permittivity. The shifts are means along axis 3, for a field or a strain along it, and linearity is tested only there. Coordinations are Hoppe's effective ones.", "known_errors": ["Mean errors of r²SCAN+rVV10 against measurements at room temperature, with marks that were set beforehand: undoped wurtzites' stiffness, 5% on 15 values (mark 10%); undoped wurtzites' piezoelectric constants, 17% on 6 values (mark 20%); undoped wurtzites' static permittivity, 8% on 5 values (mark 15%); d33 in wurtzite alloys other than AlScN, 57% on 4 values (mark 30%), which misses; their gain in d33, 37% on 6 changes with doping (mark 50%); wurtzites' optical permittivity, 12% on 11 values (mark 10%) and 37% on 5 changes with doping (mark 50%), which misses.", "For GaN alone, the sizes were off by these amounts: static permittivity +0 to +1% (2 values); stiffness −2 to +5% (5 values); optical permittivity +1% (1 value).", "Most alloys' measured values are films' or resonators', and laboratories differ by up to about half, so that error may not all be the method's. Strained films, GaN's piezoelectric constants and hosts other than AlN, GaN and ZnO weren't checked against measurements.", "Against denser k-meshes, in three alloys, the semilocal permittivities, stiffnesses and e33 moved by 0.2% at most, and the shears' e by under 2%.", "In 8 polar cells VASP, along our DFT code's patterns of shifts, differed on average by 12.6% in the ions' part of ε33, 1.2% in e33 and 0.3% in C33.", "In 12 nitride alloys, the standard deviation between two or three quasi-random arrangements was 0 to 8% in e33, 1 to 12% in d33f and 0 to 5% in ε33."], "doubts": ["Some of these results are doubtful; see the notes after them."], "phases": {"wurtzite": {"static_permittivity_33": {"r²SCAN+rVV10": 13.33, "r²SCAN": 13.4, "HSE06": 12.02}, "static_permittivity_11": {"r²SCAN+rVV10": 11.99, "r²SCAN": 12.05, "HSE06": 10.85}, "optical_permittivity_33": {"r²SCAN+rVV10": 7.36, "r²SCAN": 7.31, "HSE06": 5.98}, "optical_permittivity_11": {"r²SCAN+rVV10": 7.01, "r²SCAN": 6.96, "HSE06": 5.8}, "e33_C_per_m2": {"r²SCAN+rVV10": 1.03, "r²SCAN": 0.95, "HSE06": 0.96}, "e31_C_per_m2": {"r²SCAN+rVV10": -0.5, "r²SCAN": -0.46, "HSE06": -0.45}, "e15_C_per_m2": {"r²SCAN+rVV10": -0.36, "r²SCAN": -0.32, "HSE06": -0.32}, "d33_pm_per_V": {"r²SCAN+rVV10": 4.6, "r²SCAN": 4.2, "HSE06": 4.2}, "d31_pm_per_V": {"r²SCAN+rVV10": -2.3, "r²SCAN": -2.1, "HSE06": -2.0}, "d15_pm_per_V": {"r²SCAN+rVV10": -4.9, "r²SCAN": -4.3, "HSE06": -4.1}, "d33f_pm_per_V": {"r²SCAN+rVV10": 3.21, "r²SCAN": 2.99, "HSE06": 3.02}, "e31f_C_per_m2": {"r²SCAN+rVV10": -0.81, "r²SCAN": -0.73, "HSE06": -0.72}, "thickness_coupling_kt2_percent": {"r²SCAN+rVV10": 2.7, "r²SCAN": 2.3, "HSE06": 2.7}, "C33_GPa": {"r²SCAN+rVV10": 320, "r²SCAN": 316, "HSE06": 318}, "C11_GPa": {"r²SCAN+rVV10": 292, "r²SCAN": 289, "HSE06": 295}, "C12_GPa": {"r²SCAN+rVV10": 123, "r²SCAN": 119, "HSE06": 118}, "C13_GPa": {"r²SCAN+rVV10": 96, "r²SCAN": 92, "HSE06": 92}, "C44_GPa": {"r²SCAN+rVV10": 74, "r²SCAN": 74, "HSE06": 78}, "sound_speed_along_c_km_per_s": {"r²SCAN+rVV10": 7.18, "r²SCAN": 7.15, "HSE06": 7.18}, "gap_eV": {"r²SCAN+rVV10": 0.35, "r²SCAN": 0.36, "PBEsol": 0.04, "LDA": 0.13, "HSE06": 1.25}, "lattice_constants_A": {"r²SCAN+rVV10": [3.275, 5.318], "r²SCAN": [3.284, 5.33], "PBEsol": [3.278, 5.327], "LDA": [3.247, 5.28], "HSE06": [3.285, 5.32]}, "no_value": {"PBEsol": "Its gap is under 0.3 eV, so no response was calculated.", "LDA": "Its gap is under 0.3 eV, so no response was calculated."}, "what_explains_them_in_r²SCAN+rVV10": {"c_over_a": 1.624, "mean_u": 0.377, "least_and_most_buckling_of_a_column_A": [0.56, 0.73], "volume_per_cation_site_A3": 24.7, "density_g_per_cm3": 6.379, "by_element": {"Ga": {"coordination": 3.9, "bond_A": 1.954, "bader_charge_e": 1.65, "born_charge_11_33_e": [2.71, 2.82], "shift_against_N_pm_per_MV_per_cm": 0.25, "shift_against_N_pm_per_percent_of_strain": 0.77}, "Zn": {"coordination": 3.9, "bond_A": 2.029, "bader_charge_e": 1.12, "born_charge_11_33_e": [2.0, 2.13], "shift_against_N_pm_per_MV_per_cm": 0.28, "shift_against_N_pm_per_percent_of_strain": 1.07}, "Sn": {"coordination": 3.9, "bond_A": 2.057, "bader_charge_e": 2.02, "born_charge_11_33_e": [3.28, 3.54], "shift_against_N_pm_per_MV_per_cm": 0.35, "shift_against_N_pm_per_percent_of_strain": 1.33}, "N": {"coordination": 3.9, "bond_A": 1.997, "bader_charge_e": -1.61, "born_charge_11_33_e": [-2.67, -2.83]}}, "largest_shear_stress_that_the_held_shape_leaves_GPa": 0.3, "effective_polar_frequency_11_33_per_cm": [492, 475], "ions'_part_of_the_permittivity_33": {"linear": 5.97, "between fields of ±1 MV/cm": 5.96}, "with_the_ions_clamped": {"e33_C_per_m2": -0.82, "C33_GPa": 405}, "ions'_part_of_e33_C_per_m2": {"linear": 1.85, "between strains of ±0.5%": 1.85}}}}, "changes": {"from": "GaN, stress-free", "the wurtzite phase's static permittivity along c": {"r²SCAN+rVV10": 2.79, "r²SCAN": 2.77, "HSE06": 1.74, "methods_agree_on_the_sign": "yes"}, "the wurtzite phase's e33, in C/m²": {"r²SCAN+rVV10": 0.24, "r²SCAN": 0.22, "HSE06": 0.19, "methods_agree_on_the_sign": "yes"}, "the wurtzite phase's d33 with its plane clamped, in pm/V": {"r²SCAN+rVV10": 1.25, "r²SCAN": 1.17, "HSE06": 1.1, "methods_agree_on_the_sign": "yes"}, "the wurtzite phase's thickness coupling kt², in %": {"r²SCAN+rVV10": 1.1, "r²SCAN": 0.9, "HSE06": 1.1, "methods_agree_on_the_sign": "yes"}, "the wurtzite phase's C33, in GPa": {"r²SCAN+rVV10": -84, "r²SCAN": -83, "HSE06": -83, "methods_agree_on_the_sign": "yes"}}, "r²SCAN+rVV10_structure_of_the_wurtzite_phase": {"cell_A": [[9.826, 0.0, 0.0], [0.0, 11.346, 0.0], [0.0, 0.0, 10.635]], "fractional_positions": {"Ga": "0.9963 0.0058 0.0045; 0.1662 0.2429 0.0002; 0.0000 0.0073 0.4981; 0.1625 0.2458 0.5016; 0.0041 0.1696 0.7486; 0.1676 0.4082 0.7485; 0.9982 0.6686 0.2543; 0.9990 0.4963 0.5088; 0.9990 0.6609 0.7458; 0.3244 0.1654 0.2517; 0.4979 0.4119 0.2510; 0.4973 0.2439 0.5069; 0.4963 0.9275 0.2512; 0.4942 0.9273 0.7512; 0.8348 0.2446 0.9886; 0.6703 0.0006 0.5008; 0.8388 0.2448 0.5086; 0.6643 0.1698 0.7446; 0.8306 0.4135 0.7461; 0.6641 0.4961 0.9922; 0.8405 0.9192 0.2522; 0.6692 0.4938 0.5100; 0.8355 0.7524 0.5015; 0.6717 0.6604 0.7509", "Zn": "0.0103 0.1609 0.2497; 0.1697 0.4043 0.2503; 0.1650 0.9320 0.2480; 0.1730 0.9285 0.7514; 0.3318 0.0059 0.0033; 0.3303 0.0115 0.5014; 0.3320 0.1624 0.7422; 0.5014 0.4128 0.7498; 0.3331 0.4924 0.9981; 0.3288 0.6619 0.7550; 0.6704 0.9994 0.9987; 0.8335 0.7551 0.0001", "Sn": "0.0033 0.4956 0.9940; 0.1589 0.7626 0.9928; 0.1572 0.7632 0.5098; 0.4952 0.2486 0.9899; 0.5026 0.7557 0.9841; 0.3275 0.6623 0.2409; 0.3308 0.4881 0.5055; 0.5036 0.7603 0.5135; 0.6694 0.1600 0.2498; 0.8391 0.4113 0.2530; 0.6713 0.6685 0.2494; 0.8381 0.9199 0.7516", "N": "0.9908 0.9982 0.1843; 0.1708 0.2454 0.1807; 0.9968 0.1692 0.4407; 0.1542 0.4140 0.4411; 0.0003 0.0098 0.6811; 0.1598 0.2513 0.6834; 0.9987 0.1680 0.9343; 0.1678 0.4062 0.9327; 0.0013 0.5070 0.1898; 0.1559 0.7491 0.1914; 0.9926 0.6606 0.4396; 0.1592 0.9259 0.4370; 0.9975 0.4963 0.6922; 0.1578 0.7472 0.6988; 0.9955 0.6648 0.9295; 0.1582 0.9307 0.9404; 0.3407 0.0051 0.1939; 0.4979 0.2508 0.1913; 0.3321 0.1807 0.4343; 0.5110 0.4141 0.4366; 0.3395 0.9949 0.6835; 0.5067 0.2477 0.6843; 0.3245 0.1688 0.9332; 0.5050 0.4211 0.9397; 0.3400 0.4916 0.1948; 0.5003 0.7581 0.1883; 0.3330 0.6688 0.4407; 0.5095 0.9220 0.4338; 0.3276 0.4952 0.6946; 0.5093 0.7511 0.7039; 0.3279 0.6652 0.9483; 0.5017 0.9245 0.9320; 0.6691 0.9894 0.1926; 0.8341 0.2483 0.1757; 0.6703 0.1670 0.4449; 0.8333 0.4138 0.4472; 0.6640 0.0028 0.6841; 0.8334 0.2502 0.6907; 0.6724 0.1679 0.9309; 0.8272 0.4124 0.9351; 0.6632 0.4962 0.1851; 0.8411 0.7532 0.1941; 0.6710 0.6613 0.4452; 0.8343 0.9154 0.4414; 0.6743 0.5021 0.6879; 0.8341 0.7444 0.6851; 0.6720 0.6585 0.9368; 0.8399 0.9191 0.9414"}}, "notes_on_the_results": {"doubts": ["In r²SCAN+rVV10 and r²SCAN the wurtzite phase's gap is under 0.6 eV, where a functional's error in the gap can weigh heavily on the responses."]}, "run_times": ["one phase's search with PET-MAD, and its r²SCAN+rVV10 relaxations in our DFT code, 2 runs (96 atoms): 179 to 219 s each on 8 vCPUs (AMD EPYC, Intel Xeon).", "r²SCAN+rVV10 relaxations and responses to fields and strains, for 1 phase, in our DFT code (96 atoms): 4,320 s on 16 vCPUs (AMD EPYC).", "the phases relaxed again in r²SCAN, in our DFT code, with steps from PET-MAD (96 atoms): 53 s on 8 vCPUs (AMD EPYC).", "r²SCAN relaxations and responses to fields and strains, for 1 phase, in our DFT code (96 atoms): 2,232 s on 16 vCPUs (AMD EPYC).", "the phases relaxed again in PBEsol, in our DFT code, with steps from PET-MAD (96 atoms): 45 s on 8 vCPUs (AMD EPYC).", "PBEsol relaxations and responses to fields and strains, for 1 phase, in our DFT code (96 atoms): 112 s on 16 vCPUs (Intel Xeon).", "the phases relaxed again in LDA, in our DFT code, with steps from PET-MAD (96 atoms): 43 s on 8 vCPUs (AMD EPYC).", "LDA relaxations and responses to fields and strains, for 1 phase, in our DFT code (96 atoms): 51 s on 16 vCPUs (Intel Xeon).", "HSE06 relaxations and responses to fields and strains, for 1 phase, in our DFT code (96 atoms): 245 s on one H100."]}